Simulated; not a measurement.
{"formula": "YZnAsO", "space_group": "P4/nmm", "property": "vacancy", "of": {"defect": "Y vacancy", "charge": 0}, "method": {"name": "r²SCAN supercell, relaxed in a fixed cell", "program": "dft", "known_error": "In 25 pure metals the vacancy's energy was 0.3 eV from the measured one on average and up to 1.1 eV off, and five vacancies other than O's in compounds with a gap were 0.2 to 1.1 eV too low; no alloy or metallic compound was checked, and of magnetic compounds only two oxides, whose O vacancies were 0.3 and 0.9 eV too high."}, "notes": ["It is in a supercell of 64 atoms that repeats every 11.1 Å.", "In the compound the chemical potential of Y is at most its element's, and wherever it is lower, the vacancy costs less by as much.", "Only the neutral defect was calculated, though in a crystal with a gap a charged one may cost less.", "The remaining notes are on the crystal's structure and ground state.", "The gap in r²SCAN is typically 20 to 30% too narrow, by our tests."], "caution": "Some of these results are doubtful; see the notes after them.", "structure": {"origin_choice": 2, "cell": {"a": 3.938, "c": 8.88}, "sites": [["Y", "2c", 0.25, 0.25, 0.3783], ["Zn", "2a", 0.75, 0.25, 0], ["As", "2c", 0.25, 0.25, 0.8197], ["O", "2b", 0.75, 0.25, 0.5]], "relaxed_in": "r²SCAN", "starting_structure": "a calculated one from the Materials Project"}, "values": {"formation_energy_with_its_atom_put_in_its_element_eV": 7.67, "the_same_with_no_atom_moved_eV": 9.64, "element_as": "hcp Y (space group P6_3/mmc, ferromagnetic in r²SCAN, unlike the real metal; the moments lower that metal by about 40 meV per Y atom)", "change_of_net_moment_muB": null}, "ground_state": {"method": "r²SCAN", "program": "dft", "energy_above_hull_meV_per_atom": 0, "magnetic_order": "none"}, "notes_on_the_results": {"notes": ["Relaxing moves the nearest atoms: 4 O by 0.20 Å outwards.", "It has no moment in this cell, where both spins share an odd number of electrons equally, though a lone vacancy would have at least one unpaired. The crystal's gap in r²SCAN is 1.61 eV, and the vacancy leaves 3.0 empty states about 0.1 eV above the valence band.", "Many real oxides, nitrides and halides trap a hole on one or two anions beside a cation's vacancy, and a functional without exact exchange tends to spread it. So such a vacancy's empty levels may lie much deeper in the gap, and nothing here shows that it is a shallow acceptor.", "A learned potential (PET-OMat) gave DFT its first guess, and found no other low minimum by pushing the atoms around this vacancy. Three further starting structures for DFT had a new bond between two of the vacancy's anions, or one anion moved into the empty site. Those gave no clearly lower form. Also relaxed: the same site from a starting structure with bonded anions, 4.32 eV higher (its largest move is O's 0.64 Å and its shortest new contact is O–O at 1.51 Å)."]}, "run_times": {"this_property": ["The learned potential PET-OMat, relaxations of a supercell with a vacancy (63 atoms, 1 defect position): 38 s on 16 vCPUs (AMD EPYC).", "r²SCAN relaxation in a fixed cell, 5 runs (2×2×2 k-mesh): from 13 s (63 atoms, 5 steps) to 1.7 min (63 atoms, 13 steps) on 16 vCPUs (AMD EPYC), summing to 3.5 min.", "r²SCAN single point, 9 runs (63 atoms): from 22 s to 47 s (both of those: 2×2×2 k-mesh, spin-polarised) on 16 vCPUs (AMD EPYC), summing to 4.8 min.", "r²SCAN single point, 2 runs: 5 s (8 atoms, 128 k-points) and 29 s (63 atoms, 2×2×2 k-mesh) on 4 vCPUs (AMD EPYC).", "r²SCAN single point (8 atoms, 64 k-points): 6 s on 4 vCPUs (AMD EPYC).", "Together these used 2.4 vCPU-hours.", "Its runs, timed or not, include those on the perfect crystal, but not any shared ones behind its element's energy."]}}